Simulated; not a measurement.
{"material": "I4mm BaSrTi₂O₆(110) [perovskite (100)] on I4/mmm XeF₂(101)", "family": "junctions of semiconductors and insulators", "design": {"substrate": "XeF2", "film": "BaSrTi2O6", "fit": 1}, "method": "One abrupt interface between two stoichiometric slabs in vacuum, at 0 K, with the film strained to the substrate. Indices are on the axes of each space group's standard setting. Each crystal was relaxed beforehand in r²SCAN+rVV10 in VASP. The learned potential PET-MAD ranked its faces and endings, and with D3 chose the arrangement, and but for magnetic metals and some other magnets set the film's thinning and inner displacements and each slab's far face, which DFT holds as they are. r²SCAN+rVV10 in our DFT code (PAW, 480 eV, dipole correction) relaxed up to 6 Å on each side of the interface, and the same atoms of each slab alone, for up to three pairs of endings. The values are those of the pair with the highest work of separation less the cost of its two cuts, which is the potential's less what the bare slabs gain in DFT. Band edges are those of the unstrained bulk crystals in HSE06, plus any spin–orbit shift from r²SCAN in VASP, lined up by the atoms' potentials in each slab's middle, and followed to the interface along any field there.", "check_against_measurements": {"summary": "The valence offsets were compared with published measurements on 103 pairs, whatever face was measured, and the conduction offsets on 40, many of them derived from measured gaps. They were 0.91 and 0.93 eV off (root mean square). Half of the valence offsets were within 0.38 eV, but 19 missed by over 1 eV, and the worst by 3.9 eV. Sorted afterwards, those with a face that is said to be made neutral by a partly filled plane, or with a warning of a field, did no better than predicting no change, and those with a gap of over 6 eV were about 1.2 eV off. The work and the dipole are unchecked. About a fifth of the library was added after this comparison: most of its magnets, ordered alloys and semimetals, every crystal of over 24 atoms, and those with Pr, Nd or a noble gas.", "properties": {"valence offset": {"bar": "missed, with a mean error in a change of 0.92 eV, against a bar of 0.35 and 1.76 for predicting no change", "least_change_taken_as_resolved": "0.95 eV"}, "conduction offset": {"bar": "missed, with a mean error in a change of 0.70 eV, against a bar of 0.35 and 1.42 for predicting no change", "least_change_taken_as_resolved": "0.95 eV"}}}, "known_limit": "Our DFT code often warns that a k-mesh, which is shifted off Γ, lacks the crystal's symmetry. For 107 bulk crystals with that warning, the HSE06 gaps were within 0.1 eV of VASP's. Its effect on the slabs is untested.", "warnings": ["BaSrTi₂O₆ is a small ordered cell, which stands for a crystal whose mixed atoms are usually disordered. Its gap and band edges may differ from a random one's by a few tenths of an eV.", "Nothing tests how far the two crystals would react in time, or whether this interface could be grown. Other faces, endings or oxygen contents can give very different values."], "caution": "Some of these results are doubtful; see the notes after them.", "substrate": {"formula": "XeF2", "space_group": "I4/mmm", "lattice_lengths_A": [4.113, 4.113, 7.028], "face": "(101)", "cells_in_the_ending": 1, "outer_planes_before_relaxing": "F, Xe at 1.0 Å, F at 2.0 Å", "on_the_relaxed_bare_face": "each element's outermost atom lies at a depth of 0.0 Å for F and 1.0 Å for Xe", "hse06_gap_eV": 3.88, "r2scan_rvv10_gap_without_spin_orbit_coupling_eV": 2.94, "spin_orbit_coupling_included": true, "bare_ionisation_energy_eV": 8.45, "bare_electron_affinity_eV": 4.57}, "film": {"formula": "BaSrTi2O6", "space_group": "I4mm", "lattice_lengths_A": [5.577, 5.577, 7.928], "face": "(110)", "cells_in_the_ending": 1, "outer_planes_before_relaxing": "Ti₂O₄, BaSrO₂ at 2.0 Å", "on_the_relaxed_bare_face": "each element's outermost atom lies at a depth of 0.0 Å for O, 0.1 Å for Ti, 1.8 Å for Sr and 1.9 Å for Ba", "note": "The lattice lengths are the unstrained crystal's, and the bare levels the strained film's.", "hse06_gap_eV": 3.31, "r2scan_rvv10_gap_without_spin_orbit_coupling_eV": 2.23, "spin_orbit_coupling_included": true, "bare_ionisation_energy_eV": 7.16, "bare_electron_affinity_eV": 3.85}, "fit": "2 cells of BaSrTi₂O₆(110) on 4 of XeF₂(101), with [1-10] along [10-1], in 67.0 Å² and 172 atoms; the film is strained by +3.8% and +3.2% in the plane and −2.0% along its normal", "values": {"valence_offset_eV": 2.09, "conduction_offset_eV": 1.52, "work_of_separation_J_per_m2": 0.72, "shortest_distance_across_A": 2.12, "interface_dipole_eV": 0.8, "alignment": "staggered (type II), with the lower conduction edge in XeF₂ and the higher valence edge in BaSrTi₂O₆"}, "standard_errors": {}, "definitions": {"valence_offset_eV": "The film's valence edge less the substrate's.", "conduction_offset_eV": "The film's conduction edge less the substrate's.", "work_of_separation_J_per_m2": "The energy to part the interface into two relaxed slabs, with the film still strained.", "shortest_distance_across_A": "The shortest distance between an atom of the substrate and one of the film.", "interface_dipole_eV": "How far joining raises the film's levels against the substrate's, from where a common vacuum level puts them."}, "search": ["the learned potential PET-MAD, with D3's dispersion, relaxed 32 placings of 2 pairs of endings, and has a work of separation of 1.09 J/m² for this one", "XeF₂ ends, before relaxing and in one cell of its face, in F, Xe at 1.0 Å, F at 2.0 Å", "BaSrTi₂O₆ ends, before relaxing and in one cell of its face, in Ti₂O₄, BaSrO₂ at 2.0 Å", "BaSrTi₂O₆'s indices are on its ordered cell's axes, and its (110) is the (100) face of its parent perovskite"], "other_endings": ["in the same DFT with BaSrTi₂O₆ ending in BaSrO₂, Ti₂O₄ at 2.0 Å, which ranks 0.14 J/m² behind: valence offset +1.10 eV, conduction offset +0.53 eV, dipole −2.97 eV and work of separation 0.58 J/m², with a bare ionisation energy of 4.38 eV for BaSrTi₂O₆ and Sr–F nearest across (its joined cell's furthest atom, of F, moved 1.27 Å; less sure, for a field in a slab, next to no gap in the joined cell, a rearranged joined cell and the start of a reaction or of mixing)"], "bonding": "shortest distance across 2.12 Å (Ti–F, the film's atom first); contacts within 1.17 times their covalent radii and 0.7 Å of both atoms' shortest: Ti–F 6.0 per nm² at 2.12–2.15 Å", "structure": {"cell_A": [[0.0, 8.143, 0.0], [-8.225, 0.0, 0.0], [0.0, 0.0, 53.76]], "symbols": "F Xe F F Xe F F Xe F F Xe F F Xe F F Xe F F Xe F F Xe F F Xe F F Xe F F Xe F F Xe F F Xe F F Xe F F Xe F F Xe F F Xe F F Xe F F Xe F F Xe F F Xe F F Xe F F Xe F F Xe F Ba Sr O O O Ti Ti O O O Ba Sr O O O Ti Ti O O O Ba Sr O O O Ti Ti O O O Ba Sr O O O Ti Ti O O O Ba Sr O O O Ti Ti O O O Ba Sr O O O Ti Ti O O O Ba Sr O O O Ti Ti O O O Ba Sr O O O Ti Ti O O O Ba Sr O O O Ti Ti O O O Ba Sr O O O Ti Ti O O O", "substrate_atoms": 72, "positions_from_the_learned_potential_A": [[-4.14, 7.48, 7.1], [-4.13, 5.76, 8.16], [-4.13, 4.01, 9.2], [-2.06, 5.61, 10.72], [-4.12, 7.95, 11.79], [-4.11, 6.23, 12.85], [-2.06, 7.73, 14.36], [-2.06, 5.98, 15.38], [-2.06, 4.24, 16.4], [-4.11, 5.73, 17.91], [-2.06, 8.06, 18.93], [-2.06, 6.31, 19.95], [-4.11, 7.81, 21.46], [-4.12, 6.09, 22.5], [-4.13, 4.36, 23.63], [-2.27, 6.0, 25.02], [-6.08, 4.34, 26.09], [-5.22, 6.8, 27.38], [-2.08, 3.41, 7.1], [-2.08, 1.69, 8.16], [-2.07, 8.08, 9.2], [-0.01, 1.53, 10.72], [-2.06, 3.88, 11.79], [-2.06, 2.16, 12.85], [-0.0, 3.66, 14.36], [-0.0, 1.91, 15.38], [-0.0, 0.17, 16.4], [-2.06, 1.66, 17.91], [-0.0, 3.99, 18.93], [-0.0, 2.24, 19.95], [-2.06, 3.74, 21.46], [-2.03, 2.02, 22.52], [-1.99, 0.3, 23.64], [-7.68, 1.8, 25.36], [-4.3, 0.26, 26.35], [-1.53, 2.66, 27.29], [-0.02, 7.48, 7.1], [-0.02, 5.76, 8.16], [-0.02, 4.01, 9.2], [-6.17, 5.61, 10.72], [-0.0, 7.95, 11.79], [-0.0, 6.23, 12.85], [-6.17, 7.73, 14.36], [-6.17, 5.98, 15.38], [-6.17, 4.24, 16.4], [-0.0, 5.73, 17.91], [-6.17, 8.06, 18.93], [-6.17, 6.31, 19.95], [-0.0, 7.81, 21.46], [-0.01, 6.09, 22.51], [-0.01, 4.37, 23.64], [-6.33, 5.99, 25.0], [-1.97, 4.35, 26.09], [-1.16, 6.79, 27.39], [-6.19, 3.41, 7.1], [-6.19, 1.69, 8.16], [-6.18, 8.08, 9.2], [-4.12, 1.53, 10.72], [-6.17, 3.88, 11.79], [-6.17, 2.16, 12.85], [-4.11, 3.66, 14.36], [-4.11, 1.91, 15.38], [-4.11, 0.17, 16.4], [-6.17, 1.66, 17.91], [-4.11, 3.99, 18.93], [-4.11, 2.24, 19.95], [-6.17, 3.74, 21.46], [-6.13, 2.02, 22.51], [-6.09, 0.29, 23.62], [-3.61, 1.85, 25.36], [-0.19, 0.24, 26.36], [-5.71, 2.64, 27.3], [-7.71, 4.6, 46.63], [-3.72, 4.6, 46.36], [-1.36, 6.83, 46.65], [-1.37, 2.54, 46.66], [-5.61, 4.69, 44.7], [-5.71, 2.52, 44.8], [-5.72, 6.59, 44.8], [-7.57, 2.62, 44.78], [-7.58, 6.67, 44.77], [-1.49, 4.69, 44.84], [-3.59, 4.6, 42.79], [-7.77, 4.57, 42.8], [-1.37, 2.72, 42.82], [-1.39, 6.67, 42.82], [-1.46, 4.71, 40.9], [-5.71, 6.57, 40.9], [-5.71, 2.5, 40.9], [-7.54, 6.7, 40.9], [-7.54, 2.63, 40.91], [-5.57, 4.71, 40.92], [-7.7, 4.6, 38.97], [-3.64, 4.57, 38.97], [-1.38, 6.76, 38.97], [-1.4, 2.62, 38.97], [-5.57, 4.71, 37.03], [-5.71, 2.5, 37.04], [-5.71, 6.57, 37.04], [-7.54, 2.63, 37.03], [-7.54, 6.7, 37.05], [-1.46, 4.71, 37.05], [-3.59, 4.6, 35.11], [-7.75, 4.57, 35.1], [-1.38, 2.69, 35.11], [-1.4, 6.69, 35.11], [-1.46, 4.71, 33.19], [-5.73, 6.54, 33.16], [-5.73, 2.48, 33.16], [-7.55, 6.67, 33.2], [-7.55, 2.62, 33.2], [-5.59, 4.71, 33.22], [-7.72, 4.57, 31.18], [-3.65, 4.53, 31.08], [-1.37, 6.76, 31.27], [-1.46, 2.64, 31.27], [-5.58, 4.72, 29.35], [-5.79, 2.45, 29.38], [-5.73, 6.52, 29.39], [-7.57, 2.56, 29.43], [-7.5, 6.7, 29.39], [-1.5, 4.71, 29.38], [-3.6, 0.52, 46.63], [-7.83, 0.53, 46.36], [-5.47, 2.76, 46.65], [-5.48, 6.62, 46.66], [-1.5, 0.62, 44.7], [-1.6, 6.6, 44.8], [-1.61, 2.52, 44.8], [-3.46, 6.69, 44.78], [-3.46, 2.6, 44.77], [-5.61, 0.62, 44.84], [-7.7, 0.53, 42.79], [-3.66, 0.5, 42.8], [-5.48, 6.79, 42.82], [-5.5, 2.6, 42.82], [-5.57, 0.64, 40.9], [-1.6, 2.5, 40.9], [-1.6, 6.57, 40.9], [-3.43, 2.63, 40.9], [-3.43, 6.7, 40.91], [-1.46, 0.64, 40.92], [-3.59, 0.53, 38.97], [-7.75, 0.5, 38.97], [-5.5, 2.69, 38.97], [-5.51, 6.69, 38.97], [-1.46, 0.64, 37.03], [-1.6, 6.57, 37.04], [-1.6, 2.5, 37.04], [-3.43, 6.7, 37.03], [-3.43, 2.63, 37.05], [-5.57, 0.64, 37.05], [-7.7, 0.53, 35.11], [-3.64, 0.5, 35.1], [-5.5, 6.76, 35.11], [-5.51, 2.62, 35.11], [-5.58, 0.64, 33.18], [-1.63, 2.48, 33.16], [-1.61, 6.55, 33.16], [-3.45, 2.6, 33.21], [-3.43, 6.69, 33.2], [-1.47, 0.64, 33.21], [-3.61, 0.5, 31.18], [-7.76, 0.47, 31.08], [-5.52, 2.69, 31.27], [-5.51, 6.68, 31.27], [-1.47, 0.66, 29.37], [-1.63, 6.52, 29.39], [-1.67, 2.46, 29.38], [-3.41, 6.64, 29.42], [-3.45, 2.62, 29.38], [-5.62, 0.66, 29.39]], "relaxed_positions_A": [[-4.14, 7.48, 7.1], [-4.13, 5.76, 8.16], [-4.13, 4.01, 9.2], [-2.06, 5.61, 10.72], [-4.12, 7.95, 11.79], [-4.11, 6.23, 12.85], [-2.06, 7.73, 14.36], [-2.06, 5.98, 15.38], [-2.06, 4.24, 16.4], [-4.11, 5.73, 17.91], [-2.06, 8.06, 18.93], [-2.06, 6.31, 19.95], [-4.11, 7.81, 21.46], [-4.14, 6.09, 22.5], [-4.16, 4.36, 23.53], [-2.33, 5.93, 24.99], [-6.08, 4.34, 26.15], [-5.25, 6.82, 27.34], [-2.08, 3.41, 7.1], [-2.08, 1.69, 8.16], [-2.07, 8.08, 9.2], [-0.01, 1.53, 10.72], [-2.06, 3.88, 11.79], [-2.06, 2.16, 12.85], [0.0, 3.66, 14.36], [0.0, 1.91, 15.38], [0.0, 0.17, 16.4], [-2.06, 1.66, 17.91], [0.0, 3.99, 18.93], [0.0, 2.24, 19.95], [-2.06, 3.74, 21.46], [-2.03, 2.01, 22.5], [-1.99, 0.28, 23.52], [-7.55, 1.73, 25.42], [-4.26, 0.25, 26.44], [-1.5, 2.69, 27.27], [-0.02, 7.48, 7.1], [-0.02, 5.76, 8.16], [-0.02, 4.01, 9.2], [-6.17, 5.61, 10.72], [-0.0, 7.95, 11.79], [0.0, 6.23, 12.85], [-6.17, 7.73, 14.36], [-6.17, 5.98, 15.38], [-6.17, 4.24, 16.4], [0.0, 5.73, 17.91], [-6.17, 8.06, 18.93], [-6.17, 6.31, 19.95], [0.0, 7.81, 21.46], [-0.02, 6.09, 22.5], [-0.05, 4.36, 23.54], [-6.42, 5.93, 24.99], [-1.97, 4.34, 26.15], [-1.18, 6.82, 27.35], [-6.19, 3.41, 7.1], [-6.19, 1.69, 8.16], [-6.18, 8.08, 9.2], [-4.12, 1.53, 10.72], [-6.17, 3.88, 11.79], [-6.17, 2.16, 12.85], [-4.11, 3.66, 14.36], [-4.11, 1.91, 15.38], [-4.11, 0.17, 16.4], [-6.17, 1.66, 17.91], [-4.11, 3.99, 18.93], [-4.11, 2.24, 19.95], [-6.17, 3.74, 21.46], [-6.14, 2.01, 22.5], [-6.09, 0.27, 23.51], [-3.49, 1.77, 25.4], [-0.14, 0.24, 26.48], [-5.64, 2.68, 27.28], [-7.74, 4.59, 46.62], [-3.75, 4.59, 46.35], [-1.39, 6.83, 46.64], [-1.4, 2.54, 46.64], [-5.64, 4.69, 44.69], [-5.74, 2.52, 44.79], [-5.75, 6.59, 44.79], [-7.6, 2.61, 44.77], [-7.61, 6.67, 44.76], [-1.52, 4.68, 44.83], [-3.62, 4.59, 42.78], [-7.8, 4.56, 42.79], [-1.4, 2.72, 42.8], [-1.42, 6.67, 42.81], [-1.48, 4.71, 40.88], [-5.74, 6.57, 40.89], [-5.74, 2.5, 40.89], [-7.57, 6.69, 40.89], [-7.57, 2.62, 40.9], [-5.6, 4.71, 40.9], [-7.73, 4.59, 38.96], [-3.67, 4.57, 38.96], [-1.41, 6.76, 38.96], [-1.43, 2.62, 38.96], [-5.6, 4.71, 37.02], [-5.74, 2.5, 37.03], [-5.74, 6.57, 37.02], [-7.57, 2.62, 37.02], [-7.57, 6.7, 37.03], [-1.49, 4.71, 37.04], [-3.62, 4.59, 35.09], [-7.78, 4.57, 35.09], [-1.41, 2.69, 35.1], [-1.43, 6.69, 35.1], [-1.48, 4.71, 33.16], [-5.75, 6.55, 33.19], [-5.75, 2.48, 33.18], [-7.57, 6.67, 33.18], [-7.57, 2.62, 33.18], [-5.6, 4.71, 33.19], [-7.72, 4.59, 31.18], [-3.67, 4.56, 31.1], [-1.39, 6.76, 31.24], [-1.45, 2.64, 31.25], [-5.57, 4.74, 29.3], [-5.77, 2.48, 29.4], [-5.73, 6.56, 29.4], [-7.56, 2.58, 29.38], [-7.51, 6.74, 29.34], [-1.48, 4.73, 29.33], [-3.63, 0.52, 46.62], [-7.86, 0.52, 46.35], [-5.5, 2.76, 46.64], [-5.51, 6.61, 46.64], [-1.52, 0.62, 44.69], [-1.63, 6.59, 44.79], [-1.63, 2.52, 44.79], [-3.49, 6.68, 44.77], [-3.49, 2.6, 44.76], [-5.64, 0.61, 44.83], [-7.73, 0.52, 42.78], [-3.69, 0.49, 42.79], [-5.51, 6.79, 42.8], [-5.53, 2.59, 42.81], [-5.6, 0.64, 40.88], [-1.63, 2.5, 40.89], [-1.63, 6.57, 40.89], [-3.46, 2.62, 40.89], [-3.46, 6.7, 40.9], [-1.49, 0.64, 40.9], [-3.62, 0.52, 38.96], [-7.78, 0.49, 38.96], [-5.53, 2.69, 38.96], [-5.54, 6.69, 38.96], [-1.48, 0.64, 37.02], [-1.63, 6.57, 37.03], [-1.63, 2.5, 37.02], [-3.46, 6.69, 37.02], [-3.46, 2.62, 37.03], [-5.6, 0.64, 37.04], [-7.73, 0.52, 35.09], [-3.67, 0.49, 35.09], [-5.53, 6.76, 35.1], [-5.54, 2.62, 35.1], [-5.6, 0.64, 33.16], [-1.64, 2.48, 33.19], [-1.63, 6.55, 33.18], [-3.47, 2.6, 33.18], [-3.46, 6.69, 33.18], [-1.49, 0.64, 33.18], [-3.61, 0.53, 31.18], [-7.78, 0.5, 31.1], [-5.52, 2.69, 31.24], [-5.53, 6.69, 31.25], [-1.45, 0.68, 29.31], [-1.63, 6.54, 29.41], [-1.65, 2.5, 29.4], [-3.41, 6.67, 29.37], [-3.44, 2.66, 29.36], [-5.58, 0.67, 29.32]], "largest_force_eV_per_A": 0.068}, "notes_on_the_results": {"warnings": ["In the slab of BaSrTi₂O₆, the elements' potentials have shifted from the bulk's by amounts that differ by 0.60 eV, and their mean places its edges.", "The joined cell has rearranged, moving an atom of F in XeF₂ by 1.3 Å, and another search could end elsewhere.", "XeF₂ relaxed to a volume 9% under that of the measured structure from which it started."]}, "run_times": ["structure search with the learned potential PET-MAD and D3 (172 atoms): 416 s on 16 vCPUs (Intel Xeon).", "r²SCAN+rVV10 potentials and edges of a bulk crystal in our DFT code, 2 runs (3 to 10 atoms): 5 to 10 s each on 16 vCPUs (AMD EPYC).", "HSE06 band edges of a bulk crystal in our DFT code, 2 runs (3 to 10 atoms): 7 to 11 s each on 16 vCPUs (AMD EPYC).", "r²SCAN+rVV10 relaxation of a slab in our DFT code, 7 runs (72 to 172 atoms): 80 to 3,613 s each on 16 vCPUs (AMD EPYC, Intel Xeon).", "r²SCAN+rVV10 single point of a slab in our DFT code, 5 runs (72 to 172 atoms): 97 to 550 s each on 16 vCPUs (AMD EPYC, Intel Xeon)."]}